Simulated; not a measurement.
{"formula": "NiV3O8", "space_group": "C2", "property": "Bader charges", "method": {"name": "r²SCAN+U (U = 2.4 eV on Ni and 1 eV on V), with Bader's analysis of the density", "program": "our DFT code", "known_error": "In our tests on over 100 crystals, our DFT code's and VASP's mean charges of an element differed by 0.01 e in the median, and by about 0.3 e at most, in perchlorates, where our DFT code's match a calculation with all the electrons."}, "notes": ["Sites are numbered by element in the order of the structure's list, and are given only where an element's atoms differ by 0.05 e or more.", "A Bader charge is not an oxidation state: in a salt it's usually smaller, and in an alloy it also counts how the atoms share the space.", "Our own script averages the atoms' charges, and gives any maximum of the density on a bond between two like atoms of a non-metal or metalloid to those atoms.", "The remaining notes are on the crystal's structure and ground state.", "In our tests on oxides, the gap in r²SCAN with a U missed measured ones by 0.5 eV on average, and was about as often too wide as too narrow.", "r²SCAN+U can choose the wrong magnetic order, or give one to a crystal that really has none."], "caution": "The crystal's structure or ground state is in some doubt; see the notes after the results.", "structure": {"cell": {"a": 8.132, "b": 7.558, "c": 7.542, "beta": 92.91}, "sites": [["Ni", "2a", 0, 0, 0], ["V", "2b", 0, 0.6321, 0.5], ["V", "4c", 0.1935, 0.327, 0.2481], ["O", "4c", 0.0666, 0.4998, 0.3257], ["O", "4c", 0.0772, 0.1556, 0.1871], ["O", "4c", 0.1679, 0.7672, 0.5732], ["O", "4c", 0.1999, 0.9001, 0.9188]], "relaxed_in": "r²SCAN+U (U = 2.4 eV on Ni and 1 eV on V)", "starting_structure": "a calculated one from the Alexandria database"}, "values": {"mean_charges_e": {"Ni": 1.44, "V": 2.27, "O": -1.03}, "charges_of_unlike_sites_e": {"V1": 2.21, "V2": 2.3, "O1": -1.07, "O2": -0.98, "O3": -1.07, "O4": -1.0}, "mean_basin_volumes_Å3": {"Ni": 12.1, "V": 8.1, "O": 19.2}}, "ground_state": {"method": "r²SCAN+U", "program": "our DFT code", "energy_above_hull_meV_per_atom": 117, "magnetic_order": "antiferromagnetic"}, "notes_on_the_results": {"notes": ["The basins leave out 18% of the cell, where the density is under 0.001 electrons per bohr³.", "The remaining notes are on the crystal's structure and ground state.", "Another structure of this formula, one from the Materials Project in space group Cm, lies 57 meV per atom below the crystal.", "In rougher runs, whose k-points may differ, another magnetic order has nearly the lowest one's energy, and a gap in r²SCAN+U that is about 0.4 eV narrower."]}, "run_times": {"this_property": ["Our DFT code, r²SCAN+U single point with Bader charges (24 atoms, 96 k-points, spin-polarised): 67 s on 16 vCPUs (AMD EPYC)."]}}